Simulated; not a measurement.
{"formula": "TiMn2Co5", "space_group": "I4/mmm", "property": "magnetic moments under pressure", "method": {"name": "r²SCAN, from cells of slightly less and more volume with the shape and atoms relaxed, at 0 K", "program": "dft", "known_error": "In our tests of r²SCAN on three strongly magnetic metals, the net moment's fall with pressure was within 12% of the measured one in two of them, but three times too small in YFe₂, and in 29 crystals whose d ln m/d ln V was 1 or more, another meta-GGA found no magnetic order in half, and typically differed by a factor of two in the rest."}, "notes": ["The remaining notes are on the crystal's structure and ground state.", "r²SCAN puts the magnetic metals Cr, Fe and Co too low in energy beside many of their compounds, so one that has been made can seem unstable, most of all where that element is among its competing phases.", "r²SCAN can give a metal moments that are too large, or that the real one lacks, and can choose the wrong order."], "structure": {"cell": {"a": 4.075, "c": 11.55}, "sites": [["Ti", "2a", 0, 0, 0], ["Mn", "4e", 0, 0, 0.2528], ["Co", "2b", 0, 0, 0.5], ["Co", "8g", 0, 0.5, 0.1223]], "relaxed_in": "r²SCAN", "starting_structure": "a calculated one from the Alexandria database"}, "values": {"log_moment_slope_with_log_volume": 0.98, "hydrostatic_bulk_modulus_GPa": 152}, "ground_state": {"method": "r²SCAN", "program": "dft", "energy_above_hull_meV_per_atom": 42, "magnetic_order": "ferrimagnetic"}, "notes_on_the_results": {"notes": ["With 2% less and more volume (steps of 0.02 in ln V), and the shape and atoms relaxed, in the same magnetic order, the pressure changes by +3.23 and −2.84 GPa, which is a bulk modulus of 152 GPa. Each 1% of volume changes a by 0.33% and c by 0.34%.", "The integral of the spin density's size, which is 2.17 μB per atom, changes by −1.89% when squeezed and by +2.01% when stretched, so d ln m/d ln V is 0.98. The net moment changes by −0.248 and +0.288 μB per formula unit."]}, "run_times": {"this_property": ["r²SCAN relaxation in a fixed cell, 5 runs (8 atoms, 864 k-points, spin-polarised): from 19 s (2 steps) to 32 s (4 steps) on 16 vCPUs (Intel Xeon), summing to 2.0 min."]}}